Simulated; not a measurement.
{"material": "amorphous SiO₂/largely crystalline HfO₂ with an oxide layer of 75% Ti and 25% C", "family": "dipole layers between amorphous silica and largely crystalline hafnia", "design": {"dopant": "Ti", "codopant": "C", "share": 25}, "added_cations_1e14_per_cm2": {"C": 1.81, "Ti": 5.44}, "method": "Learned potentials made this structure. NEP89 quenched the two films, and PET-MAD relaxed them, and then, with every mass set to 25 u, melted the middle of the stack at 5000 K, held it at 3200 K for 4.5 ps, cooled it to 1400 K in 9 ps and then to 100 K, and relaxed it. r²SCAN at 500 eV (PAW, Γ point, dipole correction) then relaxed it for up to 12 steps, towards 0.12 eV/Å. Atoms tagged 0 stayed where the potentials put them, and those tagged 2 moved as one body. The undoped stacks' and crystalline oxides' values were calculated beforehand in the DFT code, with the same PAW files. A threshold shift is the vacuum step of a blank, which is the same stack with a layer of HfO₂, less this stack's. In trials with C alone, no chain of bonds joined the silica to the hafnia in 12 of 16 cells. The shift of such a cell is that of two separate faces with the oxide between them, and not of a bonded gate stack. About half of the carbon was free CO₂.", "check_against_measurements": "This method missed its check: for six elements, differences between mean shifts were 0.32 V off, where 0.25 was allowed and predicting no change gives 0.44. That supports a large change's direction, and not its size. The other quantities are unchecked. No measured shift was compared for C. Measured with Ti alone, in other stacks: about +0.25 V for 1 nm of its oxide (Maeng et al., Applied Physics Letters 96, 082905, 2010).", "limits": "There is no silicon channel, gate metal or fixed charge, and the layer was put at the interface by hand. The potentials have no explicit long-range electrostatics. PET-MAD's energies favour large dipoles more than r²SCAN's do, so it probably exaggerates differences between layers. The slab's free faces can set its gap. The melt's height is fixed by an assumed volume for each oxide, which the added thickness mostly repeats.", "note": "This is one small glass. Its step scatters from glass to glass by 0.6 to 1.2 V, depending on the layer, so only the mean of many is a prediction. A state's shares are as the DFT code divides it among the atoms, and another division would give other shares.", "zero_of_the_shifts": "The blank only adds HfO₂ to HfO₂, which should shift nothing, yet its vacuum step lies 0.26 ± 0.05 V from that of the stack with no layer, for an unknown cause. So the zero of these shifts is unsure by about that much, and those from the blank were mostly more negative than the measured ones. This layer's mean shift is negative from the blank and positive from the stack with no layer, so the calculation doesn't show which way it moves a threshold.", "threshold_shift_of_all_cells_V": {"mean": -0.143, "standard_error": 0.059, "cells": 124, "mean_from_the_stack_with_no_layer": 0.131}, "r2SCAN": {"vacuum_step_hafnia_less_silica_eV": -1.252, "slab_gap_eV": 2.708, "highest_filled_state_shares": {"O": 0.96, "Si": 0.0, "Hf": 0.04, "Ti": 0.0, "C": 0.0}, "lowest_empty_state_shares": {"O": 0.21, "Si": 0.01, "Hf": 0.04, "Ti": 0.75, "C": 0.0}, "threshold_shift_V": -0.392, "largest_force_left_eV_per_angstrom": 0.937, "dopants": {"C": {"effective_coordination_number": 2.49, "oxygen_bond_angstrom": 1.222, "share_of_its_oxygens_on_Si": 0.0, "share_of_its_oxygens_on_Hf": 0.6}, "Ti": {"effective_coordination_number": 4.36, "oxygen_bond_angstrom": 1.868, "share_of_its_oxygens_on_Si": 0.41, "share_of_its_oxygens_on_Hf": 0.59}}, "Si_O_Si_bridges": 43, "oxygens_on_one_Si": 10, "O_O_bonds": 0}, "structure_from_the_learned_potentials": {"cell_angstrom": [10.5, 10.5, 29.0], "elements": "O Si Si O O Si Si O O Si O O Si O O O O O Si O O O O O O O O O Si O O Si O O O Si Si O O O Si O O O Si O O Si O O Si Si Si O Si O O O O Si O O Si Si Si O Si Si O O O O O O Hf O Hf Hf O O O O Hf Hf O Hf O O O O O O Hf Hf O O Hf Hf O O Hf O O Hf Hf O O O O Hf Hf O O Hf O O Hf O O O O O Hf O O Hf O Hf O Hf O O O O Hf O O O Hf O O O O Hf O O Ti O O O O O O O O C Ti Ti O O O Ti C O Ti O O Ti", "tags": "011101000001011010001111010101010000000011110111101000111001010111011001112211222121221112221211221122122221111211211122121212111222221211221121111111111111111111111111", "positions_angstrom": [[0.079, 10.281, 7.573], [6.342, 3.982, 12.967], [6.662, 5.807, 10.651], [1.23, 3.647, 9.714], [1.404, 2.57, 7.369], [6.877, 3.351, 9.005], [5.028, 10.358, 6.937], [2.867, 2.865, 5.259], [10.083, 4.404, 7.593], [9.795, 4.608, 5.982], [2.537, 8.238, 8.342], [8.201, 2.985, 9.857], [1.362, 2.436, 5.748], [8.924, 8.589, 11.868], [4.858, 0.56, 11.085], [9.0, 10.304, 5.414], [7.708, 6.974, 10.269], [5.268, 10.115, 8.517], [1.043, 3.939, 8.169], [8.203, 4.44, 5.63], [8.864, 9.124, 9.21], [5.048, 8.062, 13.066], [10.041, 3.208, 11.734], [0.849, 8.439, 10.45], [4.459, 1.349, 6.634], [0.256, 6.268, 12.295], [0.972, 0.906, 5.357], [4.243, 8.668, 10.518], [0.024, 10.211, 5.936], [7.377, 3.1, 13.832], [4.045, 9.175, 6.404], [4.836, 2.148, 10.888], [6.815, 3.069, 7.413], [0.403, 8.743, 5.414], [2.076, 5.134, 7.774], [9.358, 0.05, 8.625], [3.682, 5.298, 7.996], [0.218, 3.483, 5.221], [10.279, 6.094, 5.532], [7.656, 1.917, 5.295], [4.305, 7.576, 11.709], [2.175, 4.472, 11.974], [7.17, 4.881, 11.89], [3.319, 2.574, 10.641], [0.621, 7.326, 6.155], [3.678, 4.976, 9.626], [5.472, 4.921, 13.953], [5.274, 9.837, 10.119], [6.742, 9.404, 10.607], [2.228, 7.192, 5.944], [8.766, 8.553, 13.473], [4.264, 2.882, 6.105], [7.805, 0.562, 6.159], [8.265, 0.832, 7.704], [9.102, 2.116, 10.906], [5.702, 2.422, 9.572], [6.541, 4.915, 9.3], [6.435, 10.212, 6.155], [4.238, 3.925, 7.363], [1.293, 7.074, 11.336], [4.31, 6.599, 7.243], [1.394, 6.273, 9.896], [3.308, 7.849, 6.953], [2.628, 4.02, 10.473], [1.179, 7.656, 9.013], [9.776, 1.009, 9.884], [7.058, 3.302, 5.842], [8.083, 8.529, 10.497], [2.748, 7.233, 12.047], [5.545, 3.432, 5.226], [0.199, 7.421, 7.739], [8.334, 1.307, 12.101], [9.671, 7.191, 20.032], [8.435, 7.034, 14.071], [4.158, 3.815, 22.253], [0.276, 3.818, 23.728], [3.145, 8.246, 18.56], [10.223, 9.1, 19.424], [5.574, 5.57, 21.77], [3.044, 5.565, 21.965], [2.718, 0.314, 23.776], [8.509, 4.256, 16.069], [6.822, 2.064, 23.354], [0.112, 5.521, 19.581], [8.295, 5.565, 21.966], [6.823, 9.064, 23.354], [6.756, 1.337, 15.573], [6.99, 0.787, 19.862], [2.307, 7.998, 16.735], [7.967, 7.314, 23.778], [5.527, 3.818, 23.726], [5.571, 2.068, 21.768], [1.913, 5.943, 16.881], [1.573, 9.063, 23.355], [1.48, 2.052, 16.712], [3.889, 6.18, 17.791], [1.572, 5.564, 23.356], [4.159, 7.315, 22.255], [1.6, 0.094, 15.7], [0.43, 6.75, 15.634], [1.572, 2.064, 23.354], [0.277, 0.318, 23.727], [0.426, 4.664, 17.587], [9.41, 3.815, 22.254], [9.409, 7.317, 22.254], [0.276, 7.32, 23.73], [0.322, 2.069, 21.77], [6.984, 3.192, 18.972], [7.492, 9.572, 13.812], [7.044, 7.668, 17.447], [4.94, 5.64, 19.41], [3.045, 9.064, 21.966], [4.309, 7.43, 20.126], [10.234, 3.052, 16.154], [7.968, 0.314, 23.776], [3.124, 0.613, 17.239], [6.086, 9.521, 19.836], [1.704, 6.504, 18.968], [2.717, 7.312, 23.778], [3.044, 2.067, 21.965], [5.052, 9.108, 18.111], [8.294, 9.066, 21.966], [8.641, 2.088, 19.526], [2.718, 3.814, 23.779], [10.053, 9.19, 17.462], [9.408, 0.316, 22.252], [4.432, 0.315, 20.141], [5.319, 2.06, 19.608], [4.333, 3.788, 20.043], [4.158, 0.316, 22.253], [5.526, 0.319, 23.726], [0.324, 5.57, 21.771], [8.295, 2.066, 21.964], [5.526, 7.318, 23.729], [7.031, 2.946, 16.852], [0.323, 9.068, 21.77], [9.576, 0.362, 20.094], [1.672, 9.258, 19.282], [6.823, 5.564, 23.355], [5.573, 9.068, 21.771], [5.622, 4.304, 16.687], [5.489, 1.62, 17.661], [7.968, 3.814, 23.778], [0.598, 8.863, 15.891], [10.084, 9.089, 14.206], [7.707, 8.758, 18.997], [7.987, 1.362, 13.95], [8.984, 2.166, 17.579], [8.64, 6.796, 16.781], [0.078, 4.354, 14.505], [5.37, 2.948, 12.18], [2.126, 2.184, 13.584], [3.054, 5.161, 15.484], [5.731, 7.146, 15.733], [4.707, 9.926, 15.012], [2.107, 0.907, 16.588], [5.909, 8.671, 14.546], [0.482, 4.449, 12.666], [5.236, 6.388, 11.131], [4.066, 2.275, 14.842], [6.805, 9.377, 16.294], [5.496, 0.128, 16.494], [3.104, 2.234, 14.201], [9.567, 3.809, 20.101], [9.247, 5.947, 15.349], [9.464, 1.69, 14.845], [6.602, 6.2, 18.71], [4.841, 5.453, 15.575]]}, "structure_after_r2SCAN": {"cell_angstrom": [10.5, 10.5, 29.0], "elements": "O Si Si O O Si Si O O Si O O Si O O O O O Si O O O O O O O O O Si O O Si O O O Si Si O O O Si O O O Si O O Si O O Si Si Si O Si O O O O Si O O Si Si Si O Si Si O O O O O O Hf O Hf Hf O O O O Hf Hf O Hf O O O O O O Hf Hf O O Hf Hf O O Hf O O Hf Hf O O O O Hf Hf O O Hf O O Hf O O O O O Hf O O Hf O Hf O Hf O O O O Hf O O O Hf O O O O Hf O O Ti O O O O O O O O C Ti Ti O O O Ti C O Ti O O Ti", "tags": "011101000001011010001111010101010000000011110111101000111001010111011001112211222121221112221211221122122221111211211122121212111222221211221121111111111111111111111111", "positions_angstrom": [[0.079, 10.281, 7.573], [6.373, 4.155, 12.9], [6.595, 5.867, 10.57], [1.259, 3.64, 9.709], [1.404, 2.57, 7.369], [6.807, 3.387, 8.979], [5.028, 10.358, 6.937], [2.867, 2.865, 5.259], [10.083, 4.404, 7.593], [9.795, 4.608, 5.982], [2.537, 8.238, 8.342], [8.179, 3.085, 9.754], [1.362, 2.436, 5.748], [8.808, 8.451, 11.821], [4.824, 0.614, 11.084], [9.0, 10.304, 5.414], [7.567, 7.044, 10.071], [5.268, 10.115, 8.517], [1.043, 3.939, 8.169], [8.203, 4.44, 5.63], [8.869, 9.133, 9.204], [5.076, 8.148, 13.021], [9.989, 3.364, 11.603], [0.84, 8.497, 10.411], [4.459, 1.349, 6.634], [0.194, 6.412, 12.243], [0.972, 0.906, 5.357], [4.233, 8.717, 10.495], [0.024, 10.211, 5.936], [7.292, 3.339, 13.947], [4.045, 9.175, 6.404], [4.847, 2.205, 10.906], [6.815, 3.069, 7.413], [0.403, 8.743, 5.414], [2.076, 5.134, 7.774], [9.358, 0.05, 8.625], [3.682, 5.298, 7.996], [0.218, 3.483, 5.221], [10.279, 6.094, 5.532], [7.656, 1.917, 5.295], [4.296, 7.639, 11.696], [2.122, 4.644, 11.943], [7.231, 5.013, 11.804], [3.322, 2.676, 10.821], [0.621, 7.326, 6.155], [3.677, 4.995, 9.623], [5.434, 5.188, 13.701], [5.258, 9.894, 10.12], [6.74, 9.507, 10.609], [2.228, 7.192, 5.944], [8.788, 8.764, 13.386], [4.264, 2.882, 6.105], [7.805, 0.562, 6.159], [8.265, 0.832, 7.704], [9.078, 2.241, 10.799], [5.644, 2.435, 9.537], [6.418, 4.937, 9.258], [6.435, 10.212, 6.155], [4.238, 3.925, 7.363], [1.296, 7.161, 11.32], [4.31, 6.599, 7.243], [1.412, 6.316, 9.906], [3.308, 7.849, 6.953], [2.617, 4.091, 10.493], [1.177, 7.678, 8.999], [9.754, 1.062, 9.866], [7.058, 3.302, 5.842], [8.004, 8.546, 10.43], [2.732, 7.343, 12.059], [5.545, 3.432, 5.226], [0.199, 7.421, 7.739], [8.23, 1.529, 11.991], [9.438, 7.848, 19.715], [8.47, 7.43, 14.366], [3.919, 4.43, 21.839], [0.037, 4.433, 23.314], [2.988, 9.018, 18.162], [9.984, 9.684, 19.066], [5.334, 6.185, 21.356], [2.804, 6.18, 21.551], [2.478, 0.929, 23.362], [8.472, 4.564, 15.921], [6.582, 2.679, 22.94], [-0.343, 6.167, 18.926], [8.056, 6.181, 21.551], [6.583, 9.679, 22.94], [6.82, 1.454, 15.372], [6.788, 1.343, 19.51], [2.295, 8.459, 16.371], [7.728, 7.929, 23.363], [5.288, 4.433, 23.311], [5.331, 2.683, 21.354], [1.946, 6.358, 16.588], [1.334, 9.678, 22.941], [1.54, 2.391, 16.633], [3.808, 6.603, 17.442], [1.333, 6.179, 22.942], [3.92, 7.931, 21.84], [1.464, 0.533, 15.46], [0.452, 7.149, 15.369], [1.333, 2.68, 22.939], [0.037, 0.933, 23.313], [0.435, 4.973, 17.077], [9.17, 4.43, 21.839], [9.169, 7.932, 21.84], [0.036, 7.935, 23.316], [0.082, 2.684, 21.356], [6.806, 3.643, 18.46], [7.543, 9.824, 13.641], [7.384, 7.985, 17.254], [4.779, 6.238, 19.112], [2.806, 9.679, 21.551], [4.075, 8.06, 19.711], [10.216, 3.305, 15.994], [7.728, 0.929, 23.362], [2.851, 0.641, 17.193], [5.949, 10.066, 19.482], [1.397, 7.001, 18.516], [2.478, 7.927, 23.364], [2.805, 2.682, 21.55], [4.992, 9.648, 17.763], [8.055, 9.681, 21.551], [8.432, 2.672, 19.19], [2.479, 4.429, 23.365], [9.823, 9.482, 17.052], [9.169, 0.931, 21.838], [4.247, 0.859, 19.722], [5.117, 2.602, 19.155], [4.184, 4.359, 19.629], [3.918, 0.931, 21.838], [5.286, 0.934, 23.312], [0.084, 6.185, 21.357], [8.055, 2.681, 21.55], [5.286, 7.934, 23.315], [6.922, 3.254, 16.37], [0.083, 9.684, 21.355], [9.37, 0.951, 19.705], [1.416, 9.814, 18.901], [6.584, 6.179, 22.941], [5.334, 9.683, 21.356], [5.454, 4.548, 16.337], [5.261, 1.966, 17.225], [7.729, 4.429, 23.364], [0.556, 9.232, 15.601], [10.168, 9.421, 13.844], [7.628, 9.337, 18.69], [7.997, 1.503, 13.827], [8.894, 2.47, 17.278], [9.042, 6.782, 17.224], [-0.073, 4.699, 14.392], [5.526, 3.022, 12.108], [1.499, 2.601, 13.505], [3.023, 5.587, 15.117], [5.913, 7.368, 15.641], [4.742, 10.091, 14.871], [1.976, 1.179, 16.464], [5.995, 8.844, 14.443], [0.399, 4.601, 12.577], [5.182, 6.424, 11.108], [3.672, 2.302, 14.256], [6.916, 9.588, 16.065], [5.554, 0.35, 16.289], [2.606, 2.45, 13.858], [9.301, 4.435, 19.668], [9.387, 6.163, 15.431], [9.481, 1.917, 14.634], [6.496, 6.778, 18.497], [4.808, 5.804, 15.297]]}, "run_times": ["melt and quench of 2 cells with the learned potential PET-MAD, 64 runs (168 atoms): 2,254 to 6,858 s each on 4 vCPUs (AMD EPYC, Intel Xeon).", "r²SCAN relaxation, 124 runs (168 atoms): 97 to 1,110 s each on 16 vCPUs (AMD EPYC, Intel Xeon).", "HSE06 single point, 4 runs (168 atoms): 434 to 783 s each on 16 vCPUs (AMD EPYC, Intel Xeon)."]}